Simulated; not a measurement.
{"formula": "Pb(OH)I", "space_group": "Pnma", "property": "point defect", "of": {"defect": "H vacancy"}, "method": {"name": "DD-RSH-CAM supercell at one k-point, with the atoms held where r²SCAN left them after a search in PBEsol, and corrected for its size", "program": "VASP 6.6.1, with our DFT code for the band gap and the permittivities, and pydefect 0.10.1 for the correction"}, "notes": ["VASP then ran DD-RSH-CAM on six of the defect's structures and on the perfect cell, with the atoms held. Those are the states that were stable in r²SCAN or might become so, and the hybrid hasn't tested any other charge. The valence-band top is the perfect cell's highest level, moved by r²SCAN's step from its k-point to the true top, and the gap of 4.2 eV is DD-RSH-CAM's by our DFT code. These values leave out spin–orbit coupling, which narrows the ground state's gap by 0.61 eV. DD-RSH-CAM's share of exact exchange falls from 100% at short range to 19% at long range, which is the inverse of the crystal's electronic permittivity, and is half way between at 0.4 Å.", "Only the nearest neighbours are listed, so longer bonds may be left out.", "In our tests on nine oxides of Zn, Cd or main-group metals, DD-RSH-CAM's gap was always wider than the measured one, by 0.7 eV on average. So this gap may be too wide, and levels may lie nearer one edge or both than is given.", "The remaining notes are on the crystal's structure and ground state.", "The gap in r²SCAN is typically 20 to 30% too narrow, by our tests.", "With spin–orbit coupling a gap in r²SCAN is usually too narrow, so it needn't be nearer the real one than the gap without."], "caution": "Some of these results are doubtful; see the notes after them.", "values": {"host_band_gap_eV": 4.23, "stable_charges": null, "transition_levels": [{"charges": "+3/+1", "above_valence_band_eV": null, "below_conduction_band_eV": null}, {"charges": "+1/-1", "above_valence_band_eV": 0.96, "below_conduction_band_eV": 3.27}]}, "structure": {"cell": {"a": 7.915, "b": 4.233, "c": 10.557}, "sites": [["Pb", "4c", 0.1803, 0.25, 0.0794], ["O", "4c", 0.3858, 0.25, 0.4656], ["H", "4c", 0.3146, 0.25, 0.3911], ["I", "4c", 0.4483, 0.25, 0.8189]], "relaxed_in": "r²SCAN", "starting_structure": "a measured one from the Crystallography Open Database"}, "ground_state": {"method": "r²SCAN", "program": "our DFT code", "energy_above_hull_meV_per_atom": 0, "magnetic_order": "none"}, "notes_on_the_results": {"notes": ["Charges from +3 to −3 were calculated, in a supercell of 64 atoms whose images lie 11.6 Å apart. There, at one mean-value k-point, away from Γ, VASP relaxed about 27 defect structures with PBEsol, and then, with r²SCAN, the best at each charge that the defect held. A relaxation stops, often at its first step in the second functional, once it is predicted to gain under 4 meV more in the first or 8 meV in the second, and that gain is counted. One that runs out of steps may have up to 50 meV left. The size correction (after Kumagai and Oba) uses a static permittivity of 16 to 40 by axis.", "The study in r²SCAN has these doubts. At a charge of +3, but for the move of the valence-band top to HSE06's, holes are bound hardly more deeply than in the perfect crystal, if at all, and may lie on the host. So that charge isn't counted. Whether a charge more positive than +1 is stable isn't known, since that turns on an energy that this method can't give. The hybrid ran only on its structures, so a level beside a charge of +3 isn't settled here either.", "As the Fermi level rises through the gap, the defect's charge seems to go from +3 to +1, then −1. (+3/+1) isn't settled: at a charge of +2, its electron might trap itself in so polar a crystal, and no distortion that would trap it was calculated. Whatever that state's energy, the charges +3 and +1 cross 0.53 eV above the valence-band top and 3.70 eV below the conduction-band bottom. The charge of +1 may not be stable at all, since the state at a charge of +2 may lie lower. (+1/−1) lies 0.96 eV above the valence-band top and 3.27 eV below the conduction-band bottom. It takes more than one electron at once (negative U), and there the charge 0 lies 0.47 eV higher.", "Counting from the valence-band top, the study from r²SCAN's energies, in HSE06's gap of 3.7 eV, has (+3/+1) unsettled at 0.26 eV; (+1/−1) at 0.57 eV. That puts (+1/−1) 3.11 eV below HSE06's conduction-band bottom. Not all of that study's levels are settled.", "At a charge of −1, its nearest O (at first 0.97 Å away) moves about 0.1 Å outwards. At a charge of +1, one I atom nearby moves 1.2 Å towards the site, and then has 1 O at 1.97 Å. At a charge of +3, one I atom nearby moves 2.5 Å, into the empty site, and then has 1 O at 1.91 Å.", "At a charge of +3, DD-RSH-CAM leaves a force of 1.1 eV/Å, net of any in the perfect cell, on an atom, so that state might gain up to some tenths of an eV by relaxing.", "At positive charges the search also started with the atom that has lost its H bonded to a neighbouring one. Where that left a charge with several likely forms, r²SCAN relaxed each, and chose among them. At 0 the hybrid was also run on a form or spin that lay a little higher, and took the lower by its own energies. A lower form that none of the starts leads to isn't ruled out."], "on_the_method": {"known_error": "This sort of defect wasn't checked systematically, but donors' levels deeper than 0.1 eV were 0.4 eV from measured ones on average, and anion vacancies' 0.2 eV."}}, "run_times": {"this_property": ["Our DFT code, r²SCAN DFPT permittivity and Born charges with their ground state (16 atoms, 36 k-points, further k-points of its own for the field's response): 22 s on 16 vCPUs (AMD EPYC).", "Our DFT code, RPA@r²SCAN dielectric matrix at one q-point with its ground state (16 atoms, 2 k-points, 1,476 empty bands, 150 eV screening cutoff): 55 s on 16 vCPUs (Intel Xeon).", "Our DFT code, DD-RSH-CAM single point (16 atoms, 20 k-points): 90 s on 16 vCPUs (Intel Xeon).", "Our DFT code, DD-RSH-CAM's screened stand-in single point with band energies (16 atoms, 20 k-points, bands at 7 k-points): 2.7 min on 16 vCPUs (Intel Xeon).", "Our DFT code, r²SCAN single point, 2 runs (16 atoms): 9 s (36 k-points) and 16 s (120 k-points) on 4 vCPUs (AMD EPYC).", "Our DFT code, HSE06 single point with band energies (16 atoms, 20 k-points, bands at 7 k-points): 76 s on 16 vCPUs (Intel Xeon).", "Our DFT code, r²SCAN single point with band energies (16 atoms, 72 k-points, bands at 4 k-points): 9 s on 4 vCPUs (AMD EPYC).", "Our DFT code, r²SCAN DFPT Γ-point phonons, permittivity and Born charges with their ground state (16 atoms, 36 k-points, further k-points of its own for the field's response): 45 s on 16 vCPUs (AMD EPYC).", "Our DFT code, r²SCAN DFPT Γ-point phonons with their ground state (16 atoms, 120 k-points): 45 s on 16 vCPUs (AMD EPYC).", "pydefect, finite-size charge corrections, 45 runs: 2 to 7 s each on 4 vCPUs, summing to 2.4 min.", "Its runs, timed or not, include those on the perfect crystal, and the semilocal search for the defect's structures."]}}